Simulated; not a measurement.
{"property": "capture of carriers at a defect's level", "host": "zinc-blende GaP", "formula": "GaP", "space_group": "F-43m", "defect": "Ti on a site of Ga", "symbol": "Ti_Ga", "level": "(0/-1)", "series": ["Capture at the levels of Ti_Ga in zinc-blende GaP", "Capture at the (0/-1) level of Ti_Ga in zinc-blende GaP, alone and with a neighbouring defect", "Capture at the (0/-1) level of defects on a site of Ga in zinc-blende GaP", "Capture at the (0/-1) level of Ti on a cation's site, in several hosts"], "method": "Every value is calculated by DFT, and not measured, in our plane-wave PAW DFT code. Each is under its method's name: the screened hybrid HSE06; DD-r²SCAN, which is r²SCAN with a share of 1/ε∞ = 0.107 of unscreened exact exchange; the middle-range hybrid HISS; or plain r²SCAN, whose gap is too narrow. The cell has 216 sites, on r²SCAN's lattice, with one mean-value k-point and smooth cutoffs centred on 330 eV (HSE06 and HISS) and 360 eV (DD-r²SCAN and r²SCAN). Each charge's start came from a search of many sites, shapes and spins in r²SCAN and HSE06. HSE06 relaxed those starts. To find two states that a downhill path joins, one charge's structure is then given the other charge and relaxed. Each method relaxed both states at those spins, and followed each along the line through the minima, with closed shells kept unpolarised. Lower electronic states were searched for at both minima's structures, and not at the other points. The points take a looser SCF tolerance than the default, which moved a test's energy by under 0.2 meV. Where the carrier leaves its orbital on the defect, the difference of the two curves is extended as a straight line. Levels have Kumagai and Oba's correction (Phys. Rev. B 89, 195205), and count from that method's own band edges. The ions beyond the cell are added, as a second vibration that a point charge displaces, to the relaxation energies, Huang–Rhys factors, light, barriers and cross-sections. Cross-sections follow Alkauskas, Yan and Van de Walle (Phys. Rev. B 90, 075202), on each method's anharmonic curves. All take HSE06's electron–phonon coupling with the bands within 26 meV of the edge, uncorrected for the cell's charge, and a point charge's Sommerfeld factor at HSE06's harmonic mean mass. That analysis is by our own code. There is no spin–orbit coupling, dispersion term, vibrational entropy or narrowing of the gap by vibrations.", "lab_check": {"result": "This kind missed most of the marks that were set before it was compared with measurements. Only its levels passed. The figures are HSE06's, mostly for Si, Ge and GaN, and no gate oxide or silicon nitride was checked.", "levels": "Passed in HSE06 and DD-r²SCAN, and missed in the other two. 55 of 57 were found, and missed by 0.13 eV on average (10% of the gap), and by up to 0.67. DD-r²SCAN's missed by 0.13, HISS's by 0.18 and r²SCAN's by 0.28. Differences within a host missed by 0.14 eV, which is 90% of their mean size, though those over 0.2 eV had the right sign in 93% of pairs. The only three in oxides (Ga₂O₃ and ZnO) were all about 0.4 eV too shallow (34 to 71% of their depth). HSE06's gaps of GaN and AlN are 8% too narrow, and the other hybrids' 5 to 16% too wide. Oxides' gaps may be further off.", "relaxation_energies": "Missed. 20 were too large by 0.17 eV on average (53% of the measured mean), as an offset and not a factor, and the other hybrids' were larger still. In GaN about 0.07 eV of that comes from how the measured ones are defined. Changes within a host were good to 28%, and those over 0.1 eV had the right sign in 96% of pairs. Ten phonon energies were 37% too low, largely as they leave out the ions beyond the cell.", "light": "Missed. All 16 energies were too low, by 0.45 eV on average (17%; DD-r²SCAN's missed by 12% and HISS's by 11%) and by up to 1.3 in ZnO, though changes over 0.2 eV within a host all had the right sign. Ten widths in GaN were within 11% on average, but their order was unreliable.", "cross_sections": "Missed badly. 30 of 44 got a value. The 16 that release under three times their relaxation energy were off by a median factor of 10, and by up to 10⁵. The other 14 were off by a median factor of about 6,000, and by up to 10¹⁰ or more, nearly all too low, as were all 7 at attractive centres.", "barriers": "Missed. The cross-sections' own had a value for only 11, which missed by 0.02 eV on average, or as much as their size. Of the 16 classical barriers on the curves, 8 were under 0.1 eV, and the rest were 0.12 to 2.3 eV. So a high barrier or a small cross-section here doesn't show that the real capture is slow."}, "known_error": "A random sample, of 69 levels of 25 defects, was repeated in HSE06 in a cell about twice as large, at one k-point. In gaps over 2 eV the levels moved by 0.3% of the gap on average, the relaxation energies by 1.5% of their mean and the barriers by 5% of theirs. In narrower gaps those were 1.3%, 7% and 27%, the last mostly in a few cases. Cross-sections typically moved under twofold, but at worst by over 10⁵ (in Ge). By the later, fuller set of those repeats, about one in nine distances between the minima, and one in seven Huang–Rhys factors, moved by 10% or more. Searching 26 crossings in all coordinates changed their barriers by about 20% of their mean, and lowered 5 by over 0.1 eV. In a small cell, VASP's HSE06 repeated 172 sums of the two relaxation energies to 0.3% of their mean in the wider gaps, and to 0.5% in the narrower. In one more it ended in another electronic state, and was 55% higher. A barrier that rests on an extended curve is rough. Searching 47 defects again, with three times the random moves, found a state that was over 0.1 eV lower at 5 of their 154 stable charges (3%), all in oxides.", "definitions": "Q is the mass-weighted distance along the straight line from the higher charge's minimum (x = 0) to the lower's (x = 1). A charge's relaxation energy is its energy at the other's structure above its own minimum. Its phonon energy is from the cell's curvature along Q about that minimum, and its Huang–Rhys factor counts the phonons in its relaxation. A barrier on the curves is the least classical energy at which the two states meet, with the carrier at its band's edge. Tunnelling or a crossing off the line can make a real activation energy far lower, and a repulsive centre's field adds to it. Marcus's is (released − λ)²/4λ, for the mean relaxation energy λ, where the two are within twofold. A capture is inverted if it releases more than the final charge's relaxation energy. Light's energies are vertical ones, between the level and that band's edge. They're given where they lie in the gap and both charges keep the carrier on the defect, and don't show that it glows. A width is at half height, for a Gaussian. It takes one vibration along the line for all those in the cell, and so is narrower than they would give wherever soft and stiff ones both take part. A cross-section is for direct capture by many phonons alone, into one final structure, and is the coefficient over √(3kT/m), with the density-of-states mass. It leaves out capture through excited or hydrogen-like states, other vibrations, Auger capture and light, so a real one can be far larger. The carrier is taken to be in its band, though many oxides trap holes by themselves. A host's atom between the sites, with an empty site beside it, has sometimes just swung aside by about 1 Å, with its bonds whole. A small v is a vacancy.", "notes_with_values_in_HSE06_unless_they_name_another_method": ["Some of these results are doubtful; see the notes after them."], "band_gap_eV": {"HSE06": 2.26, "DD-r²SCAN": 2.35, "HISS": 2.54, "r²SCAN": 1.85}, "level_above_valence_band_eV": {"HSE06": 1.54, "DD-r²SCAN": 1.52, "HISS": 1.64, "r²SCAN": 1.27}, "distance_between_the_minima_u½Å": {"HSE06": 1.03, "DD-r²SCAN": 1.02, "HISS": 1.06, "r²SCAN": 0.95}, "longest_move_of_an_atom_Å": {"HSE06": 0.03, "DD-r²SCAN": 0.03, "HISS": 0.04, "r²SCAN": 0.03}, "part_of_each_relaxation_energy_from_ions_beyond_the_cell_eV": 0.02, "states": [{"charge": 0, "net_spin_μB": 1, "structure_in_HSE06": "One Ti lies on a 4-fold site of Ga, with 4 P at 2.43 Å.", "relaxation_energy_eV": {"HSE06": 0.1, "DD-r²SCAN": 0.1, "HISS": 0.12, "r²SCAN": 0.08}, "phonon_energy_meV": {"HSE06": 24, "DD-r²SCAN": 24, "HISS": 27, "r²SCAN": 23}, "Huang_Rhys_factor": {"HSE06": 3.6, "DD-r²SCAN": 3.5, "HISS": 4.2, "r²SCAN": 3.0}}, {"charge": -1, "net_spin_μB": 2, "structure_in_HSE06": "One Ti lies on a 4-fold site of Ga, with 4 P at 2.45 Å.", "relaxation_energy_eV": {"HSE06": 0.1, "DD-r²SCAN": 0.1, "HISS": 0.12, "r²SCAN": 0.08}, "phonon_energy_meV": {"HSE06": 25, "DD-r²SCAN": 25, "HISS": 27, "r²SCAN": 23}, "Huang_Rhys_factor": {"HSE06": 3.5, "DD-r²SCAN": 3.4, "HISS": 4.1, "r²SCAN": 3.0}}], "electron_capture": {"reaction": "Ti_Ga(0) + e⁻ → Ti_Ga(-1)", "centre": "neutral", "energy_released_eV": {"HSE06": 0.72, "DD-r²SCAN": 0.83, "HISS": 0.9, "r²SCAN": 0.58}, "Marcus's_barrier_eV": {"HSE06": 0.95, "DD-r²SCAN": 1.39, "HISS": 1.23, "r²SCAN": 0.75}, "emitted_light_eV": {"HSE06": 0.62, "DD-r²SCAN": 0.74, "HISS": 0.78, "r²SCAN": 0.5}, "its_width_at_0_K_eV": {"HSE06": 0.13, "DD-r²SCAN": 0.13, "HISS": 0.14, "r²SCAN": 0.12}, "absorbed_light_that_frees_the_carrier_eV": {"HSE06": 0.82, "DD-r²SCAN": 0.93, "HISS": 1.02, "r²SCAN": 0.66}, "doubts_on_the_cross_section": "In HSE06 the capture releases over three times its relaxation energy, where one vibration gives far too little, and other routes usually take over. The coupling is that of one of several orbitals of nearly the same energy, so the carrier's own may differ.", "direct_multiphonon_cross_section_at_300_K_cm²": {"HSE06": 1.1e-23, "DD-r²SCAN": "under 1e-24", "HISS": "under 1e-24", "r²SCAN": 7.7e-22}, "in_HSE06": {"coupling_eV_per_u½Å": 0.0068, "coupling_taken_at": "Ti_Ga(-1)", "Sommerfeld_factor_at_300_K": 1.0, "coefficient_at_300_K_cm³_per_s": 2e-16, "cross_section_cm²": {"150 K": "under 1e-24", "450 K": 2e-22}, "its_activation_energy_near_300_K_eV": 0.17}}, "hole_capture": {"reaction": "Ti_Ga(-1) + h⁺ → Ti_Ga(0)", "centre": "attractive", "energy_released_eV": {"HSE06": 1.54, "DD-r²SCAN": 1.52, "HISS": 1.64, "r²SCAN": 1.27}, "barrier_rests_on_an_extended_curve_in": "HSE06 and HISS", "barrier_on_the_curves_eV": {"HSE06": "over 2.5", "DD-r²SCAN": "over 2.5", "HISS": "over 2.5", "r²SCAN": "over 2.5"}, "Marcus's_barrier_eV": {"HSE06": "over 2.5", "DD-r²SCAN": "over 2.5", "HISS": "over 2.5", "r²SCAN": "over 2.5"}, "emitted_light_eV": {"HSE06": 1.44, "DD-r²SCAN": 1.42, "HISS": 1.52, "r²SCAN": 1.19}, "its_width_at_0_K_eV": {"HSE06": 0.13, "DD-r²SCAN": 0.13, "HISS": 0.15, "r²SCAN": 0.12}, "absorbed_light_that_frees_the_carrier_eV": {"HSE06": 1.64, "DD-r²SCAN": 1.62, "HISS": 1.76, "r²SCAN": 1.35}, "doubts_on_the_cross_section": "In HSE06 the capture releases over three times its relaxation energy, where one vibration gives far too little, and other routes usually take over. The coupling along the line is very weak, as it is where symmetry forbids it, so other vibrations, or a band just past the edge, may carry the capture. An attractive centre often captures much faster through its hydrogen-like states.", "direct_multiphonon_cross_section_at_300_K_cm²": {"HSE06": "under 1e-24", "DD-r²SCAN": "under 1e-24", "HISS": "under 1e-24", "r²SCAN": "under 1e-24"}, "in_HSE06": {"coupling_eV_per_u½Å": 0.0002, "coupling_taken_at": "Ti_Ga(0)", "Sommerfeld_factor_at_300_K": 6.8}}, "agreement_between_methods": {"the_level_lies": {"in the gap's upper half": "HSE06, DD-r²SCAN, HISS and r²SCAN"}, "the_lower_barrier_on_the_curves_is": {"the electron's": "HSE06, DD-r²SCAN, HISS and r²SCAN"}, "the_electron's_capture_is": {"inverted": "HSE06, DD-r²SCAN, HISS and r²SCAN"}, "the_hole's_capture_is": {"inverted": "HSE06, DD-r²SCAN, HISS and r²SCAN"}, "range_of_λ_among_the_hybrids_as_percent_of_its_mean": 24}, "atoms_in_HSE06": {"orbital_that_takes_the_carrier": "By Löwdin's projections at x = 0.5 and one k-point, which can make like atoms differ, it has 82% on Ti1 (mostly d), and 1% on the half of the atoms that is furthest from the defect.", "bonds_and_near_distances_that_change_most_Å_from_0_to_-1": ["Ga1–P1 2.368 → 2.332", "Ga4–P4 2.367 → 2.332", "Ga3–P3 2.366 → 2.332", "Ga2–P2 2.366 → 2.332", "Ga5–P2 2.355 → 2.332", "Ga6–P3 2.355 → 2.332"], "columns": "atom | place at x = 0, in Å from the defect's middle | move to x = 1, in Å | moments at x = 0 and 1, in μB | Bader charges likewise", "nearest_atoms": ["P1 | 1.39 1.43 1.39 | 0.02 -0.01 0.02 | 0.01 0.05 | -1.12 -1.11", "P2 | -1.40 -1.41 1.39 | -0.02 0.01 0.02 | 0.01 0.05 | -1.12 -1.11", "P3 | 1.39 -1.41 -1.40 | 0.02 0.01 -0.02 | 0.01 0.05 | -1.12 -1.11", "P4 | -1.39 1.42 -1.39 | -0.02 0.00 -0.02 | 0.01 0.05 | -1.12 -1.11", "Ga1 | 2.73 0.01 2.73 | 0.01 0.02 0.01 | 0.00 0.01 | 0.97 0.96", "Ga2 | -2.74 0.01 2.73 | 0.00 -0.03 0.00 | 0.00 0.01 | 0.97 0.96", "Ga3 | 2.73 0.01 -2.74 | 0.00 -0.03 0.00 | 0.00 0.01 | 0.97 0.96", "Ga4 | -2.74 0.01 -2.74 | -0.01 0.02 -0.01 | 0.00 0.01 | 0.97 0.96", "Ga5 | -0.01 -2.75 2.74 | -0.02 0.01 -0.01 | 0.01 0.01 | 0.96 0.96", "Ga6 | 2.74 -2.75 -0.01 | -0.01 0.01 -0.02 | 0.01 0.01 | 0.96 0.96", "Ga7 | 0.00 2.76 2.74 | 0.02 -0.02 -0.01 | 0.01 0.01 | 0.96 0.96", "Ga8 | 2.74 2.76 0.00 | -0.01 -0.02 0.02 | 0.01 0.01 | 0.96 0.96"]}, "curves_in_HSE06": {"columns": "x | Q in u½Å | the cell's energy in eV above its own minimum, of Ti_Ga(0) | of Ti_Ga(-1). Brackets mark a point that the curve leaves out, as one charge's electrons are changing their state there or before it, and a dash one that wasn't obtained.", "points": ["-6.21 | -6.38 | 2.587 | 3.455", "-4.48 | -4.60 | 1.388 | 2.070", "-2.88 | -2.96 | 0.590 | 1.071", "-1.36 | -1.40 | 0.136 | 0.410", "0.00 | 0.00 | 0.000 | 0.075", "0.25 | 0.26 | 0.005 | 0.043", "0.50 | 0.51 | 0.019 | 0.019", "0.75 | 0.77 | 0.043 | 0.005", "1.00 | 1.03 | 0.076 | 0.000", "2.35 | 2.42 | 0.432 | 0.145", "3.73 | 3.84 | 1.120 | 0.611", "5.09 | 5.23 | (2.060) | 1.412", "6.48 | 6.66 | – | 2.614"]}, "host_crystal": {"primitive_cell_Å": ["2.7260 -2.7260 0.0000", "-2.7260 0.0000 -2.7260", "2.7260 2.7260 0.0000"], "supercell_matrix": [[-3, -6, -3], [-3, 0, 3], [-3, 0, -3]], "nearest_image_Å": 16.4, "means_over_directions_in_r²SCAN": {"optical_permittivity": 9.38, "static_permittivity": 11.4, "mean_longitudinal_optical_phonon_meV": 49}, "masses_of_one_band_and_valley_in_HSE06": {"electron": {"density_of_states": 0.38, "harmonic_mean": 0.3}, "hole": {"density_of_states": 0.66, "harmonic_mean": 0.23}}}, "notes_on_the_results": {"notes_with_values_in_HSE06_unless_they_name_another_method": ["In this host bonds that should be equal can come out slightly unequal. "]}, "run_times": ["HSE06 relaxation and search for lower electronic states in our DFT code, 3 runs (216 atoms): 33 to 82 s each on one H100.", "HSE06 in our DFT code: both charges' relaxations, the points of both curves, and the searches for lower electronic states (216 atoms): 444 s on one H100.", "HSE06 relaxation of the perfect supercell, and band edges in the primitive cell, in our DFT code (216 atoms): 15 s on one H200.", "HSE06 electron–phonon couplings with the band edges in our DFT code (216 atoms): 428 s on one H100.", "DD-r²SCAN in our DFT code: both charges' relaxations, the points of both curves, and the searches for lower electronic states (216 atoms): 535 s on one H100.", "DD-r²SCAN relaxation of the perfect supercell, and band edges in the primitive cell, in our DFT code (216 atoms): 23 s on one H200.", "HISS in our DFT code: both charges' relaxations, the points of both curves, and the searches for lower electronic states (216 atoms): 522 s on one H100.", "HISS relaxation of the perfect supercell, and band edges in the primitive cell, in our DFT code (216 atoms): 50 s on one H200.", "r²SCAN in our DFT code: both charges' relaxations, the points of both curves, and the searches for lower electronic states (216 atoms): 2,534 s on 32 vCPUs (AMD EPYC 9755).", "r²SCAN relaxation of the perfect supercell, and band edges in the primitive cell, in our DFT code (216 atoms): 112 s on 32 vCPUs (Intel Xeon)."]}